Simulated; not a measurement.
{"formula": "CsRbSn2Bi2", "space_group": "P3m1", "property": "electric field gradients and quadrupole couplings", "method": {"name": "r²SCAN+rVV10", "program": "dft", "known_error": "In our tests on 74 crystals, 83 quadrupole couplings of various elements lay typically 10% from the measured ones, and within 25% four times in five, though small ones can be far off."}, "notes": ["The gradients are for atoms at rest. Vzz is the tensor's principal value of largest size. A coupling is the size of eQVzz/h, for the isotope's tabulated quadrupole moment Q (Stone, IAEA, INDC(NDS)-0833, 2021, and for Bi arXiv:2503.19488). A site's number counts its element's sites in the structure's order. The gradients are calculated with harder PAW data than usual, which can change the gradients at elements other than Bi by about a tenth.", "Spin–orbit coupling is left out, which can move the gradients at and beside Sn and Bi. In our tests it moved some heavy elements' by next to nothing, and Bi's in Bi₂Se₃ by over half.", "The remaining notes are on the crystal's structure and ground state.", "The ground state's two gaps alone don't show whether spin–orbit coupling has inverted the bands.", "Without spin–orbit coupling, the gap in r²SCAN+rVV10 of a compound of Pb, Bi or Po can be far wider than the real one, as it is in PbTe and Bi₂Te₃."], "structure": {"cell": {"a": 4.553, "c": 13.837}, "sites": [["Cs", "1a", 0, 0, 0], ["Rb", "1b", "1/3", "2/3", 0.4998], ["Sn", "1c", "2/3", "1/3", 0.3062], ["Sn", "1c", "2/3", "1/3", 0.7926], ["Bi", "1a", 0, 0, 0.6884], ["Bi", "1b", "1/3", "2/3", 0.2019]], "relaxed_in": "r²SCAN+rVV10", "starting_structure": "a calculated one from the Open Quantum Materials Database"}, "values": {"sites": {"Cs": {"Vzz_1e21_V_per_m2": -7.63, "asymmetry": 0.0, "isotope": "133Cs", "quadrupole_coupling_size_MHz": 0.633, "highest_NQR_line_MHz": 0.136}, "Rb": {"Vzz_1e21_V_per_m2": -2.26, "asymmetry": 0.0, "isotope": "87Rb", "quadrupole_coupling_size_MHz": 7.3, "highest_NQR_line_MHz": 3.65}, "Sn1": {"Vzz_1e21_V_per_m2": -13.3, "asymmetry": 0.0}, "Sn2": {"Vzz_1e21_V_per_m2": -13.7, "asymmetry": 0.0}, "Bi1": {"Vzz_1e21_V_per_m2": -27.4, "asymmetry": 0.0, "Vzz_axis": "along c", "isotope": "209Bi", "quadrupole_coupling_size_MHz": 280, "highest_NQR_line_MHz": 46.6}, "Bi2": {"Vzz_1e21_V_per_m2": -29.0, "asymmetry": 0.0, "Vzz_axis": "along c", "isotope": "209Bi", "quadrupole_coupling_size_MHz": 296, "highest_NQR_line_MHz": 49.4}}}, "ground_state": {"method": "r²SCAN+rVV10", "program": "dft", "energy_above_hull_meV_per_atom": 6, "magnetic_order": "none"}, "notes_on_the_results": {"notes": ["By Löwdin's projections, Bi1's p orbital along the axis of Vzz holds 1.32 electrons, and the two across it 1.12 each on average; Bi2's p orbital along the axis of Vzz holds 1.23 electrons, and the two across it 1.07 each on average. These counts move charge from anions to cations, so they compare only between sites with like neighbours, and to about 0.03 electron. In our tests an imbalance of under 0.2 electron followed the gradient poorly."]}, "run_times": {"this_property": ["r²SCAN+rVV10 single point with electric field gradients (6 atoms, 192 k-points, 800 eV cutoff): 75 s on 4 vCPUs (Intel Xeon).", "r²SCAN+rVV10 single point (6 atoms, 192 k-points): 33 s on 4 vCPUs (Intel Xeon).", "Together these used 7.2 vCPU-minutes."]}}